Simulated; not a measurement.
{"formula": "Cs2LiScCl6", "space_group": "Fm-3m", "property": "spin–orbit splittings at the band edges", "method": {"name": "r²SCAN with spin–orbit coupling", "program": "dft", "known_error": "In our tests on 11 semiconductors with no atom heavier than tellurium, r²SCAN's split-off energies were typically 5% under the measured ones (in Carrier and Wei, arXiv:cond-mat/0403409), while its gaps are usually too narrow, and its spin splittings have had only one test against measurement (Sakano et al., arXiv:1205.3005)."}, "notes": ["The bands, and so the gap, were made self-consistent with spin–orbit coupling, with no atom moved.", "The crystal has an inversion, which with time reversal keeps every level twofold, so no band's spins are split.", "The remaining notes are on the crystal's structure and ground state.", "The gap of a halide in r²SCAN+rVV10 is typically 25 to 35% too narrow, by our tests."], "structure": {"cell": {"a": 10.176}, "sites": [["Cs", "8c", 0.25, 0.25, 0.25], ["Li", "4a", 0, 0, 0], ["Sc", "4b", 0.5, 0.5, 0.5], ["Cl", "24e", 0.2551, 0, 0]], "relaxed_in": "r²SCAN+rVV10", "starting_structure": "a calculated one from the Open Quantum Materials Database"}, "values": {"r²SCAN_gap_without_the_coupling_eV": 4.25, "r²SCAN_gap_with_the_coupling_eV": 4.22, "valence_top_at": "Γ", "conduction_bottom_at": "Γ", "valence_spin_splitting_meV": 0, "valence_spin_splitting_coefficient_α_eV_Å": 0, "conduction_split_off_energy_eV": 0.017, "conduction_spin_splitting_meV": 0, "conduction_spin_splitting_coefficient_α_eV_Å": 0}, "ground_state": {"method": "r²SCAN+rVV10", "program": "dft", "energy_above_hull_meV_per_atom": 0, "magnetic_order": "none"}, "notes_on_the_results": {"notes": ["Without the coupling, the valence edge at Γ is a threefold level. With it, the second pair of levels there lies under 1 meV lower than the first, and the third 66 meV lower. The closest fit to one threefold level has a split-off energy of 66 meV. That doesn't count as a value, since without the coupling another level lies only 211 meV beyond it, and may be among those pairs.", "Without the coupling, the conduction edge at Γ is a threefold level. With it, the edge there is fourfold, counting spins, and a twofold level lies 17 meV higher, which is the split-off energy."]}, "run_times": {"this_property": ["r²SCAN single point, 2 runs (10 atoms): 8 s (4×4×4 k-mesh) and 10 s (6×6×6 k-mesh) on 4 vCPUs (Intel Xeon).", "r²SCAN single point with band energies, 2 runs (10 atoms, 4×4×4 k-mesh): 6 s (bands at 2 k-points) and 11 s (bands at 20 k-points) on 4 vCPUs (Intel Xeon).", "r²SCAN+SOC single point with band energies (10 atoms, 4×4×4 k-mesh, with a search for the band edges over many further k-points): 10 s on 16 vCPUs (Intel Xeon).", "Together these used 5.0 vCPU-minutes."]}}